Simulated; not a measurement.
{"formula": "Ba3AlN3", "space_group": "P2_1/c", "property": "refractive index and optical absorption", "method": {"name": "r²SCAN by independent particles, moved to HSE06's gap, without excitons, local fields, phonons or spin–orbit coupling", "program": "dft", "known_error": "In our tests on 54 crystals with direct gaps over 1.2 eV, it missed the refractive index measured below the gap by 3% on average, while Abbe numbers were about a quarter too high, and absorption near the edge was often only half the measured."}, "notes": ["The onsets share the error of HSE06's gap. In our tests on 150 semiconductors to which it gave 1 to 4 eV, HSE06 missed the measured gap by 0.3 eV on average, and was up to about 1 eV too narrow in ionic ones.", "Coordinates of k are in the reciprocal axes of the conventional cell.", "The remaining notes are on the crystal's structure and ground state.", "The gap in r²SCAN is typically 20 to 30% too narrow, by our tests."], "caution": "The crystal's structure or ground state is in some doubt; see the notes after the results.", "structure": {"cell": {"a": 7.757, "b": 6.687, "c": 10.675, "beta": 95.62}, "sites": [["Ba", "4e", 0.0371, 0.1402, 0.1577], ["Ba", "4e", 0.3438, 0.1808, 0.9387], ["Ba", "4e", 0.3694, 0.679, 0.7948], ["Al", "4e", 0.1467, 0.5828, 0.0656], ["N", "4e", 0.1025, 0.0507, 0.4052], ["N", "4e", 0.238, 0.6502, 0.5461], ["N", "4e", 0.2902, 0.054, 0.6976]], "relaxed_in": "r²SCAN", "starting_structure": "a calculated one from the Alexandria database"}, "values": {"refractive_index_at_long_wavelengths": 2.57, "electronic_permittivity": 6.58, "refractive_index_at_589_nm": 2.84, "refractive_index_at_589_nm_by_polarisation": {"at 16° from a": 2.75, "at 21° from c": 2.85, "along b": 2.92}, "birefringence_at_long_wavelengths": 0.098, "birefringence_at_589_nm": 0.167, "abbe_number": null, "onset_of_direct_absorption_at_1_per_μm_eV": 2.26, "onset_above_band_gap_eV": 0.12, "onset_of_direct_absorption_at_10_per_μm_eV": 2.79, "direct_absorption_at_589_nm_per_μm": 0, "efficiency_of_an_ideal_solar_cell_0.5_μm_thick_by_direct_absorption_percent": 15.5}, "ground_state": {"method": "r²SCAN", "program": "dft", "energy_above_hull_meV_per_atom": 57, "magnetic_order": "none"}, "notes_on_the_results": {"notes": ["Every transition is moved up by 0.59 eV, which makes the least direct gap 2.23 eV, as in HSE06. The band gap in HSE06 is 2.14 eV, and without phonons nothing is absorbed between the two.", "The transition across r²SCAN's least direct gap, at a point near k = (0.4, 0.44, −0.23), is weak: its Kane energy 2|p|²/m is 0.05 eV, as a mean over polarisations. That is summed over the 2 transitions within about 0.03 eV of the lowest. The first transition at that point whose mean Kane energy is 1 eV or more lies 1.92 eV higher.", "Some polarisation reaches 1 per μm at 2.23 eV, and at 2.39 eV all of them do, a spread of 0.16 eV. The first polarisation lies at 21° from c and the last at 23° from a, 82° apart.", "Up to 9 eV, the mean ε₂, smoothed by 0.1 eV, has a peak of 8.6 at 4.9 eV.", "The mean index rises by 0.2855 from 656 to 486 nm, for an Abbe number of 6.5, which doesn't count, since the crystal absorbs at or near those wavelengths.", "Sunlight (AM1.5G) offers 11.7 mA/cm² above the band gap of 2.14 eV, of which a film 500 nm thick on a mirror, with no reflection at its front, absorbs 9.2 by direct transitions. With only the radiative loss of a perfect absorber with that gap, a film's efficiency would be 15.5%.", "The remaining notes are on the crystal's structure and ground state.", "Learned potentials relaxed some other structures of this formula and put them higher, and DFT didn't calculate them, so one may still be lower."]}, "run_times": {"this_property": ["HSE06 single point with band energies (28 atoms, 18 k-points, bands at 10 k-points): 53 s on 16 vCPUs (Intel Xeon).", "r²SCAN single point with independent-particle optics (28 atoms, 36 k-points, 18-point k-mesh for the optics, 262 bands, k·p interpolation between the k-points): 28 s on 16 vCPUs (AMD EPYC).", "r²SCAN single point with independent-particle optics (28 atoms, 36 k-points, 1 k-point for the optics, 105 empty bands): 16 s on 16 vCPUs (AMD EPYC).", "Together these used 26 vCPU-minutes."]}}